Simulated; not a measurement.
{"material": "amorphous SiO₂/largely crystalline HfO₂ with an oxide layer of 50% Al and 50% Eu", "family": "dipole layers between amorphous silica and largely crystalline hafnia", "design": {"dopant": "Eu", "codopant": "Al", "share": 50}, "added_cations_1e14_per_cm2": {"Al": 3.63, "Eu": 3.63}, "method": "Learned potentials made this structure. NEP89 quenched the two films, and PET-MAD relaxed them, and then, with every mass set to 25 u, melted the middle of the stack at 5000 K, held it at 3200 K for 4.5 ps, cooled it to 1400 K in 9 ps and then to 100 K, and relaxed it. r²SCAN in VASP at 420 eV (PAW, Γ point, dipole correction) then relaxed it for up to 12 steps, towards 0.12 eV/Å. Atoms tagged 0 stayed where the potentials put them, and those tagged 2 moved as one body. A threshold shift is the vacuum step of a blank, which is the same stack with a layer of HfO₂, less this stack's. The learned potential is poor for open 4f shells, so it melted Y in place of Eu, and only the DFT relaxation tells the two apart. There Eu is trivalent, with its 4f electrons held in the core, so their levels are left out of the gap. Our DFT code has no PAW file of Eu, Gd or Yb with 4f in the core, so VASP calculated these cells. The undoped ones are our DFT code's.", "check_against_measurements": "This method missed its check: for six elements, differences between mean shifts were 0.32 V off, where 0.25 was allowed and predicting no change gives 0.44. That supports a large change's direction, and not its size. The other quantities are unchecked. Measured with Al alone, in other stacks: +40 mV for each 10¹⁴/cm² (Suarez-Segovia et al., IEEE Electron Device Letters), and +0.12 V for 0.56 nm of its oxide (Zheng et al., IEEE Transactions on Electron Devices, 2022). No measured shift was compared for Eu.", "limits": "There is no silicon channel, gate metal or fixed charge, and the layer was put at the interface by hand. The potentials have no explicit long-range electrostatics. PET-MAD's energies favour large dipoles more than r²SCAN's do, so it probably exaggerates differences between layers. The slab's free faces can set its gap. The melt's height is fixed by an assumed volume for each oxide, which the added thickness mostly repeats.", "note": "This is one small glass. Its step scatters from glass to glass by 0.6 to 1.2 V, depending on the layer, so only the mean of many is a prediction. A state's shares are of its weight inside VASP's PAW spheres, and another division would give other shares.", "zero_of_the_shifts": "The blank only adds HfO₂ to HfO₂, which should shift nothing, yet its vacuum step lies 0.26 ± 0.05 V from that of the stack with no layer, for an unknown cause. So the zero of these shifts is unsure by about that much, and those from the blank were mostly more negative than the measured ones. This layer's mean shift is negative from the blank and positive from the stack with no layer, so the calculation doesn't show which way it moves a threshold.", "threshold_shift_of_all_cells_V": {"mean": -0.202, "standard_error": 0.072, "cells": 128, "mean_from_the_stack_with_no_layer": 0.062}, "r2SCAN": {"vacuum_step_hafnia_less_silica_eV": -0.794, "slab_gap_eV": 4.194, "highest_filled_state_shares": {"O": 0.93, "Si": 0.0, "Hf": 0.07, "Al": 0.0, "Eu": 0.0}, "lowest_empty_state_shares": {"O": 0.17, "Si": 0.0, "Hf": 0.76, "Al": 0.0, "Eu": 0.06}, "threshold_shift_V": -0.776, "largest_force_left_eV_per_angstrom": 0.293, "dopants": {"Al": {"effective_coordination_number": 4.0, "oxygen_bond_angstrom": 1.792, "share_of_its_oxygens_on_Si": 0.31, "share_of_its_oxygens_on_Hf": 0.88}, "Eu": {"effective_coordination_number": 4.98, "oxygen_bond_angstrom": 2.278, "share_of_its_oxygens_on_Si": 0.39, "share_of_its_oxygens_on_Hf": 0.67}}, "Si_O_Si_bridges": 43, "oxygens_on_one_Si": 10, "O_O_bonds": 0}, "structure_from_the_learned_potentials": {"cell_angstrom": [10.5, 10.5, 29.0], "elements": "O Si Si O O Si Si O O Si O O O O O O Si Si O O O O O Si O O O O O Si O O Si Si Si O O O O O Si O Si O O Si O Si O O O O O O Si Si Si O Si O Si O O O O O Si Si Si O O O O O O O Hf O O Hf Hf O Hf O Hf O O Hf O O O Hf O O Hf O Hf O O Hf O O O O Hf O O O Hf Hf O O O Hf O Hf O Hf O O O Hf O Hf O Hf O O O Hf O O Hf O O Hf O Hf O O O Hf O O Al Al O O Eu O Al O O O O O Eu Al Eu O O O Eu O", "tags": "01110110100100100000110011110000010110001101001101000110001101001101100012212112121121211212222111121122221221122221211121122112121112212211212211111111111111111111", "positions_angstrom": [[3.617, 1.126, 7.43], [0.144, 2.495, 11.125], [8.248, 9.595, 11.466], [8.363, 0.484, 10.541], [2.63, 7.328, 5.604], [6.841, 5.912, 11.771], [2.996, 2.272, 11.371], [6.095, 4.151, 5.84], [7.111, 6.653, 13.208], [1.507, 3.139, 6.226], [9.418, 0.23, 6.057], [1.901, 7.872, 10.141], [2.141, 4.634, 5.987], [0.182, 6.115, 6.049], [6.23, 2.873, 10.185], [10.441, 2.784, 5.894], [6.279, 2.517, 6.031], [1.749, 6.162, 6.38], [7.219, 9.412, 6.909], [8.988, 1.961, 7.98], [6.806, 9.845, 12.3], [0.029, 1.371, 12.312], [2.459, 2.173, 5.33], [8.832, 9.543, 7.01], [6.566, 4.393, 12.37], [4.93, 0.234, 13.978], [8.247, 8.326, 10.399], [1.656, 5.886, 12.45], [9.32, 8.074, 6.614], [2.61, 7.685, 8.699], [4.846, 8.746, 6.37], [6.202, 2.205, 7.63], [6.778, 5.261, 6.831], [1.154, 1.646, 13.42], [9.443, 6.507, 6.985], [0.052, 1.618, 9.797], [6.54, 1.897, 12.691], [1.699, 2.822, 7.821], [9.465, 6.393, 8.617], [7.808, 2.2, 5.579], [1.317, 7.283, 11.553], [5.588, 6.518, 10.99], [3.26, 8.761, 6.147], [10.29, 6.93, 11.15], [5.09, 1.649, 5.314], [9.194, 1.832, 6.355], [3.143, 1.542, 9.933], [6.472, 0.456, 13.436], [9.324, 9.931, 8.508], [8.046, 5.792, 10.733], [3.969, 6.852, 9.013], [2.619, 8.9, 7.624], [6.53, 4.688, 8.331], [2.596, 1.22, 12.589], [5.916, 3.026, 11.754], [3.077, 2.262, 8.457], [6.088, 8.315, 7.276], [6.265, 6.781, 6.786], [9.04, 6.914, 10.125], [9.836, 3.804, 11.512], [3.602, 1.123, 5.799], [4.293, 3.076, 11.876], [8.343, 5.433, 6.486], [1.749, 6.509, 7.987], [5.661, 10.426, 17.12], [1.59, 8.219, 17.808], [5.746, 3.326, 8.708], [9.236, 0.884, 9.206], [5.007, 7.659, 9.995], [5.972, 8.356, 8.909], [3.092, 10.142, 5.296], [4.138, 3.494, 8.557], [3.145, 9.715, 16.238], [0.413, 8.014, 21.68], [0.462, 9.766, 23.635], [1.623, 9.725, 20.068], [1.828, 9.764, 22.16], [9.625, 10.263, 19.27], [1.009, 7.647, 15.102], [7.076, 2.757, 22.178], [0.727, 7.866, 19.548], [5.665, 1.012, 21.69], [8.134, 1.097, 19.33], [0.572, 4.322, 17.607], [9.668, 4.508, 23.27], [3.756, 6.966, 16.187], [8.52, 9.762, 23.7], [8.236, 6.303, 17.842], [9.622, 5.484, 13.649], [8.188, 4.507, 21.892], [8.523, 3.213, 15.287], [7.076, 6.258, 22.178], [3.263, 9.762, 23.694], [8.522, 6.261, 23.7], [1.827, 2.763, 22.157], [4.302, 8.263, 18.718], [5.984, 8.23, 19.566], [6.564, 8.391, 15.138], [5.793, 2.57, 15.857], [7.08, 9.759, 22.174], [3.354, 2.405, 16.392], [4.628, 4.418, 18.175], [5.706, 2.757, 23.651], [5.661, 4.507, 21.692], [1.826, 6.264, 22.16], [2.942, 8.014, 21.876], [6.744, 6.313, 19.93], [8.191, 8.009, 21.887], [9.666, 8.01, 23.27], [6.076, 4.39, 19.478], [5.903, 5.369, 15.157], [5.662, 8.003, 21.691], [8.521, 2.757, 23.704], [9.668, 1.011, 23.269], [5.707, 6.256, 23.651], [0.395, 4.288, 19.503], [0.411, 4.513, 21.678], [4.508, 4.168, 16.236], [8.536, 6.255, 15.878], [1.595, 6.163, 20.034], [0.464, 2.763, 23.636], [0.729, 0.99, 19.484], [9.648, 2.494, 19.522], [4.409, 4.511, 23.272], [5.706, 9.76, 23.641], [2.586, 6.605, 14.603], [7.217, 8.041, 17.906], [2.945, 1.012, 21.874], [7.445, 4.554, 18.051], [4.41, 8.01, 23.272], [0.999, 1.126, 17.528], [4.361, 8.84, 10.843], [4.404, 0.747, 15.952], [2.941, 4.516, 21.876], [0.462, 6.261, 23.636], [7.381, 9.533, 16.461], [0.416, 1.017, 21.678], [4.411, 1.01, 23.271], [9.725, 6.528, 19.07], [6.956, 9.916, 20.014], [8.193, 1.01, 21.884], [7.936, 4.902, 14.569], [3.264, 2.763, 23.687], [3.264, 6.264, 23.691], [3.314, 8.243, 17.296], [5.73, 7.043, 14.466], [9.283, 9.143, 15.954], [7.977, 1.087, 17.335], [1.25, 2.945, 16.155], [1.677, 3.179, 11.174], [7.465, 2.006, 15.918], [1.68, 2.835, 19.997], [6.885, 2.661, 20.023], [2.789, 4.712, 15.264], [1.7, 8.406, 12.633], [7.376, 0.567, 14.794], [3.609, 9.368, 12.67], [0.356, 4.623, 12.726], [9.496, 7.774, 14.209], [1.148, 0.879, 14.797], [9.266, 9.238, 12.636], [1.021, 3.251, 13.787], [0.853, 9.762, 16.319], [4.22, 7.442, 13.632]]}, "structure_after_r2SCAN": {"cell_angstrom": [10.5, 10.5, 29.0], "elements": "O Si Si O O Si Si O O Si O O O O O O Si Si O O O O O Si O O O O O Si O O Si Si Si O O O O O Si O Si O O Si O Si O O O O O O Si Si Si O Si O Si O O O O O Si Si Si O O O O O O O Hf O O Hf Hf O Hf O Hf O O Hf O O O Hf O O Hf O Hf O O Hf O O O O Hf O O O Hf Hf O O O Hf O Hf O Hf O O O Hf O Hf O Hf O O O Hf O O Hf O O Hf O Hf O O O Hf O O Al Al O O Eu O Al O O O O O Eu Al Eu O O O Eu O", "tags": "01110110100100100000110011110000010110001101001101000110001101001101100012212112121121211212222111121122221221122221211121122112121112212211212211111111111111111111", "positions_angstrom": [[3.617, 1.126, 7.43], [0.168, 2.619, 11.037], [8.242, 9.669, 11.413], [8.324, 0.547, 10.488], [2.63, 7.328, 5.604], [6.811, 6.02, 11.842], [2.999, 2.329, 11.344], [6.095, 4.151, 5.84], [7.112, 6.731, 13.278], [1.507, 3.139, 6.226], [9.418, 0.23, 6.057], [1.879, 7.911, 10.117], [2.141, 4.634, 5.987], [0.182, 6.115, 6.049], [6.231, 2.903, 10.18], [10.441, 2.784, 5.894], [6.279, 2.517, 6.031], [1.749, 6.162, 6.38], [7.219, 9.412, 6.909], [8.988, 1.961, 7.98], [6.824, 9.912, 12.284], [-0.004, 1.554, 12.274], [2.459, 2.173, 5.33], [8.832, 9.543, 7.01], [6.489, 4.492, 12.36], [4.986, 0.393, 13.945], [8.253, 8.372, 10.38], [1.68, 5.981, 12.444], [9.32, 8.074, 6.614], [2.61, 7.685, 8.699], [4.846, 8.746, 6.37], [6.202, 2.205, 7.63], [6.778, 5.261, 6.831], [1.118, 1.803, 13.386], [9.443, 6.507, 6.985], [0.07, 1.637, 9.776], [6.611, 1.984, 12.632], [1.699, 2.822, 7.821], [9.465, 6.393, 8.617], [7.808, 2.2, 5.579], [1.302, 7.358, 11.529], [5.575, 6.629, 11.033], [3.26, 8.761, 6.147], [10.281, 6.964, 11.148], [5.09, 1.649, 5.314], [9.194, 1.832, 6.355], [3.158, 1.544, 9.933], [6.527, 0.563, 13.393], [9.324, 9.931, 8.508], [8.009, 5.864, 10.779], [3.969, 6.852, 9.013], [2.619, 8.9, 7.624], [6.53, 4.688, 8.331], [2.551, 1.324, 12.581], [5.927, 3.11, 11.742], [3.077, 2.262, 8.457], [6.088, 8.315, 7.276], [6.265, 6.781, 6.786], [9.019, 6.937, 10.127], [9.89, 3.958, 11.388], [3.602, 1.123, 5.799], [4.302, 3.098, 11.87], [8.343, 5.433, 6.486], [1.749, 6.509, 7.987], [5.765, 10.613, 17.064], [1.839, 8.362, 17.751], [5.746, 3.326, 8.708], [9.249, 0.897, 9.196], [4.984, 7.705, 9.996], [5.972, 8.356, 8.909], [3.092, 10.142, 5.296], [4.138, 3.494, 8.557], [3.258, 9.898, 16.108], [0.613, 8.279, 21.587], [0.662, 10.03, 23.542], [1.815, 9.985, 19.977], [2.027, 10.028, 22.067], [9.825, 10.534, 19.144], [1.171, 7.768, 15.114], [7.276, 3.022, 22.086], [0.958, 8.088, 19.487], [5.865, 1.277, 21.597], [8.315, 1.338, 19.252], [0.607, 4.64, 17.566], [9.868, 4.773, 23.178], [4.044, 7.231, 15.941], [8.72, 10.026, 23.607], [8.407, 6.556, 17.886], [9.649, 5.614, 13.638], [8.388, 4.772, 21.799], [8.585, 3.418, 15.244], [7.276, 6.523, 22.085], [3.463, 10.027, 23.601], [8.722, 6.526, 23.607], [2.027, 3.028, 22.064], [4.532, 8.366, 18.549], [6.164, 8.495, 19.487], [6.548, 8.554, 15.135], [5.888, 2.7, 15.797], [7.279, 10.024, 22.081], [3.432, 2.562, 16.321], [4.792, 4.575, 18.127], [5.906, 3.022, 23.558], [5.861, 4.771, 21.599], [2.026, 6.529, 22.067], [3.142, 8.279, 21.783], [6.926, 6.57, 19.83], [8.391, 8.274, 21.794], [9.866, 8.275, 23.177], [6.249, 4.623, 19.408], [5.967, 5.488, 15.226], [5.862, 8.268, 21.598], [8.721, 3.022, 23.611], [9.868, 1.275, 23.176], [5.907, 6.52, 23.558], [0.565, 4.517, 19.461], [0.611, 4.777, 21.586], [4.609, 4.25, 16.219], [8.656, 6.49, 15.918], [1.81, 6.401, 19.97], [0.663, 3.028, 23.543], [0.918, 1.248, 19.441], [9.832, 2.743, 19.466], [4.609, 4.776, 23.179], [5.906, 10.024, 23.548], [2.637, 6.695, 14.488], [7.406, 8.294, 17.877], [3.145, 1.276, 21.781], [7.611, 4.8, 18.004], [4.61, 8.275, 23.179], [1.173, 1.393, 17.502], [4.3, 8.935, 10.746], [4.507, 0.933, 15.905], [3.14, 4.78, 21.783], [0.662, 6.526, 23.544], [7.45, 9.699, 16.377], [0.616, 1.282, 21.585], [4.611, 1.275, 23.178], [9.911, 6.823, 19.074], [7.155, 10.172, 19.935], [8.393, 1.274, 21.791], [7.986, 5.161, 14.657], [3.464, 3.027, 23.594], [3.464, 6.529, 23.598], [3.518, 8.429, 17.139], [5.57, 7.19, 14.686], [9.35, 9.334, 15.866], [8.091, 1.278, 17.268], [1.285, 3.2, 16.109], [1.716, 3.259, 11.065], [7.568, 2.166, 15.838], [1.87, 3.096, 19.913], [7.094, 2.925, 19.946], [2.882, 4.905, 15.296], [1.639, 8.494, 12.61], [7.456, 0.711, 14.73], [3.628, 9.465, 12.656], [0.324, 4.758, 12.669], [9.648, 7.95, 14.122], [1.081, 1.061, 14.772], [9.336, 9.421, 12.535], [1.051, 3.423, 13.703], [0.916, 9.976, 16.378], [4.237, 7.475, 13.492]]}, "run_times": ["melt and quench of 2 cells with the learned potential PET-MAD, 64 runs (164 atoms): 2,429 to 6,359 s each on 4 vCPUs (AMD EPYC, Intel Xeon).", "r²SCAN relaxation in VASP, 128 runs (164 atoms): 1,006 to 4,947 s each on 16 vCPUs (AMD EPYC, Intel Xeon).", "HSE06 single point in VASP, 4 runs (164 atoms): 1,212 to 1,855 s each on 16 vCPUs (AMD EPYC)."]}